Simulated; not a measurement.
{"formula": "La4ON3", "space_group": "Cmmm", "property": "optical response and colour of a metal", "method": {"name": "r²SCAN", "program": "dft", "known_error": "In our tests on 21 metals, its reflectance near 633 nm missed the measured one by 4 percentage points in the median, but by 19 to 28 in copper, TiN and AuAl₂, and in an earlier test by 38 in VN."}, "notes": ["The spectrum is that of independent particles, without local fields or spin–orbit coupling. The free electrons' damping isn't calculated, but taken as 0.1 eV. The transitions between bands are smeared by 0.1 eV, and their lifetimes, which would smooth peaks and dips, are left out.", "A reflectance is a flat surface's at normal incidence, and the colour is that of its mirror reflection in daylight. They and ε are means over polarisations. The film is free-standing and has that mean ε, and the sunlight is AM1.5G. The sphere is far smaller than the wavelength, and a value for a range is a mean over photon energy.", "r²SCAN misplaces the f levels of La, so the transitions from or to them are unreliable.", "The lowest plasmon is taken as the first energy at which ε₁ rises through zero with an ε₂ under 2, or under 5 if that zero is sharp. The strongest peak of energy loss can lie far higher."], "values": {"unscreened_plasma_energy_of_free_electrons_eV": 3.9, "least_unscreened_plasma_energy_over_polarisations_eV": 3.85, "polarisation_of_plasmon_and_onset": "none, as they are those of the mean ε", "lowest_plasmon_eV": 1.46, "interband_onset_eV": null, "width_of_clear_window_above_plasmon_eV": 0.33, "reflectance_percent": {"450 nm": 19, "550 nm": 16, "633 nm": 13, "650 nm": 12}, "permittivity_at_633_nm": {"ε1": 3.8, "ε2": 1.6}, "interband_ε2": {"0.5 eV": 1.7, "0.75 eV": 0.37, "1 eV": 0.16, "1.25 eV": 0.12, "1.5 eV": 0.16, "2 eV": 1.5, "3 eV": 3.0, "5 eV": 4.4}, "colour_CIELAB": {"L*": 46, "a*": -3, "b*": -7, "C*": 8}, "sunlight_absorbed_by_an_opaque_piece_percent": 63, "daylight_through_a_10_nm_film_percent": 78, "width_of_hyperbolic_range_eV": 0.0, "absorption_of_a_small_sphere_in_water_um2_per_um3": {"400 to 700 nm": 8.4, "700 to 1350 nm": 25}, "mean_interband_ε2_from_800_to_2500_nm": 0.33}, "structure": {"cell": {"a": 7.446, "b": 10.503, "c": 3.722}, "sites": [["La", "4g", 0.2457, 0, 0], ["La", "4j", 0, 0.249, 0.5], ["O", "2c", 0.5, 0, 0.5], ["N", "2d", 0, 0, 0.5], ["N", "4e", 0.25, 0.25, 0]], "relaxed_in": "r²SCAN", "starting_structure": "a calculated one from the Alexandria database"}, "ground_state": {"method": "r²SCAN", "program": "dft", "energy_above_hull_meV_per_atom": 0, "magnetic_order": "none"}, "notes_on_the_results": {"notes": ["With the transitions between bands, the lowest plasmon lies at 1.46 eV, where the mean ε₁ rises through zero and ε₂, with the free electrons' part, is 0.61.", "Up to 8 eV, the mean ε₂ of the transitions between bands has a local peak of 6.2 at 5.7 eV. It is already over 1 at 0.3 eV, the lowest energy that is looked at, so no onset is given. But it falls under 1 higher up. Counting only energies below 5 eV, it stays there longest from 0.57 eV, and that stretch ends at 1.79 eV. It stays under 1 from the plasmon up to 1.79 eV, which is a clear window of 0.33 eV.", "Between 0.5 and 5 eV, a small sphere of it in water absorbs with its most prominent peak at 1.23 eV, where its cross-section for each volume is 138 μm² per μm³ and ε is −3.4 + 0.90i. The sphere's plasmon needs ε₁ near −3.5 and a small ε₂."]}, "run_times": {"this_property": ["r²SCAN single point with independent-particle optics (8 atoms, 384 k-points, 91 empty bands, k·p interpolation between the k-points): 53 min on 4 vCPUs (AMD EPYC)."]}}